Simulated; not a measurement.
{"formula": "C10H8N2O2", "space_group": "C2/c", "property": "spin–orbit splittings at the band edges", "method": {"name": "r²SCAN with spin–orbit coupling", "program": "dft", "known_error": "In our tests on 11 semiconductors with no atom heavier than tellurium, r²SCAN's split-off energies were typically 5% under the measured ones (in Carrier and Wei, arXiv:cond-mat/0403409), while its gaps are usually too narrow, and its spin splittings have had only one test against measurement (Sakano et al., arXiv:1205.3005)."}, "notes": ["The bands, and so the gap, were made self-consistent with spin–orbit coupling, with no atom moved.", "The crystal has an inversion, which with time reversal keeps every level twofold, so no band's spins are split.", "Coordinates of k are in the reciprocal axes of the conventional cell.", "The remaining notes are on the crystal's structure and ground state.", "In a crystal of molecules, the gap in r²SCAN+rVV10 was typically 35 to 45% narrower than by G₀W₀ in our tests."], "structure": {"cell": {"a": 12.314, "b": 5.367, "c": 12.236, "beta": 107.22}, "sites": [["C", "8f", 0.0377, 0.0074, 0.2137], ["C", "8f", 0.0954, 0.2089, 0.0684], ["C", "8f", 0.1137, 0.1845, 0.7163], ["C", "8f", 0.1746, 0.0246, 0.0731], ["C", "8f", 0.1845, 0.1765, 0.6469], ["H", "8f", 0.0793, 0.3653, 0.0094], ["H", "8f", 0.115, 0.3387, 0.7739], ["H", "8f", 0.2279, 0.0369, 0.017], ["H", "8f", 0.2468, 0.3208, 0.6508], ["O", "8f", 0.0518, 0.3642, 0.3726], ["N", "8f", 0.0263, 0.1995, 0.1371]], "relaxed_in": "r²SCAN+rVV10", "starting_structure": "a measured one from the Crystallography Open Database"}, "values": {"r²SCAN_gap_without_the_coupling_eV": 2.91, "r²SCAN_gap_with_the_coupling_eV": 2.91, "valence_top_at": "near k = (0.06, 0.1, −0.08)", "conduction_bottom_at": "near k = (0.23, 0.23, −0.42)", "valence_spin_splitting_meV": 0, "valence_spin_splitting_coefficient_α_eV_Å": 0, "conduction_spin_splitting_meV": 0, "conduction_spin_splitting_coefficient_α_eV_Å": 0}, "ground_state": {"method": "r²SCAN+rVV10", "program": "dft", "energy_above_hull_meV_per_atom": 383, "magnetic_order": "none"}, "notes_on_the_results": {"notes": ["Without the coupling, neither edge is a threefold level that lies clear of the other bands, so no split-off energy is given.", "The remaining notes are on the crystal's structure and ground state.", "Its volume ends 6% smaller than in the measured structure from which it began. The calculation leaves out thermal and zero-point expansion."]}, "run_times": {"this_property": ["r²SCAN single point, 2 runs (44 atoms): 6 s (30 k-points) and 11 s (120 k-points) on 16 vCPUs (Intel Xeon).", "r²SCAN single point with band energies, 3 runs (44 atoms, 30 k-points): from 10 s (bands at 21 k-points) to 17 s (bands at 64 k-points) on 16 vCPUs (Intel Xeon), summing to 37 s.", "r²SCAN+SOC single point with band energies (44 atoms, 30 k-points, with a search for the band edges over many further k-points): 38 s on 16 vCPUs (Intel Xeon).", "Together these used 25 vCPU-minutes."]}}